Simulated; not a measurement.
{"material": "amorphous Si₄₆N₄₀H₁₄ at 2.864 g/cm³", "nominal_atomic_percent": {"H": 14.0, "N": 40.0, "Si": 46.0}, "how_its_cells_were_made": "Learned potentials (NEPs) cooled 6 melts of about 110 atoms (starting temperature 3900 to 4000 K) at 8.5 to 35 K/ps, at the stated density. Of several coolings of each, the amorphous one of lowest energy was annealed by the learned potential PET-MAD. The amorphous ones were 6 from NEP89. VASP, in r²SCAN+rVV10 without spin, then relaxed each glass's atoms at 0 K. Springs hindered gas molecules from forming while it was hot. The density is an input. So fast a quench leaves far more dangling bonds than a real film has, and the composition may really crystallise or unmix.", "cells": 6, "density": {"method": "It's an input.", "g_per_cm3": 2.86}, "pressure": {"method": "The static pressure at that density, in r²SCAN+rVV10 by our DFT code.", "known_error": "It was within 1.5 GPa of VASP's in 19 films. It depends on the quench, and isn't a prediction of a deposited film's stress.", "gpa": 4.6}, "thermal_conductivity": {"method": "Calculated by the harmonic theory of Allen and Feldman, in r²SCAN+rVV10 without spin, by our plane-wave PAW DFT code. That relaxed each cell's atoms again at its volume, to 0.003 eV/Å, and found its force constants by perturbation theory, at 500 eV and the k-point (¼, ¼, ¼). They were interpolated to 4×4×4 wavevectors, with the long-ranged forces of the Born charges. Those forces are left out in cell 1, where the filled and empty levels at that k-point, which may be a defect's, lie within 0.5 eV, and the levels there are smeared by 0.05 eV. A mode's diffusivity sums its couplings to the others by the heat flux, and we gave that sum's delta function a Gaussian's standard deviation of 1.6 to 1.7 meV, which is four spacings of the lower half of the modes. The modes have Bose–Einstein statistics, and the structure is frozen at every temperature. Anharmonicity, the long free paths of sound waves, any electrons' heat and a film's interfaces are left out.", "known_error": "It failed its check, and can read far too low. For 17 films of silicon nitride, silicon and carbon at room temperature, it gave a median 0.7 of the measured value, and 0.4 to 1.0 for eight in ten. It told them apart no better than one constant does. Hydrogenated silicon came out at a third of the measured value, and a bulk diamond-like carbon at under a tenth. Three carbon films read 0.8 to 1.5 at room temperature, and 0.4 to 0.9 at 100 K.", "numerical_tests": "In tests on ten networks' cells, more k-points moved the value at 300 K by 1% or less, and the Born charges' forces by up to 3%. Twice the atoms raised silicon's by 11%. VASP's force constants, with our own sum, agreed within about 1% in one cell.", "cautions": ["Some of these results are doubtful; see the notes after them."], "at_300_k_w_per_m_k": 1.13, "its_standard_error_over_the_cells": 0.009, "by_cell_at_300_k_w_per_m_k": {"1": 1.12, "2": 1.12, "3": 1.12, "4": 1.11, "5": 1.17, "6": 1.13}, "thermal_diffusivity_at_300_k_mm2_per_s": 0.538, "by_temperature_w_per_m_k": {"100 K": 0.458, "150 K": 0.711, "200 K": 0.896, "250 K": 1.03, "300 K": 1.13, "400 K": 1.26, "500 K": 1.34, "600 K": 1.38}, "notes_on_the_results": {"cautions": ["In every cell, halving or doubling the Gaussian changes the value at 100 K by 16 to 19%."]}}, "minimum_thermal_conductivity": {"method": "Cahill and Pohl's formula, for comparison, with the speeds of sound from Voigt's averages of VASP's r²SCAN+rVV10 elastic constants. For those a learned potential proposed how the ions follow a strain.", "known_error": "For 17 films, the value at 300 K was a median 0.75 of the measured one, and 0.55 to 1.5 for eight in ten. It told them apart no better than one constant does.", "longitudinal_and_transverse_speeds_km_per_s": [9.52, 5.41], "at_300_k_w_per_m_k": 1.6, "at_high_temperature_w_per_m_k": 2.3}, "thermodynamics": {"method": "Our harmonic sums over the same r²SCAN+rVV10 modes of our DFT code, at constant volume.", "known_error": "They weren't checked against measurements. They leave out anharmonicity, expansion, the glass transition and the configurational entropy.", "heat_capacity_j_per_g_k": {"100 K": 0.186, "150 K": 0.346, "200 K": 0.494, "250 K": 0.623, "300 K": 0.732, "400 K": 0.895, "500 K": 1.0, "600 K": 1.08}, "vibrational_entropy_at_300_k_j_per_k_and_mole_of_atoms": 10.5, "zero_point_energy_mev_per_atom": 121.0}, "vibrations": {"method": "Our sums over the same harmonic r²SCAN+rVV10 modes and Allen–Feldman diffusivities of our DFT code, with the cells pooled. A participation ratio is 1 where all atoms share a mode's energy equally.", "known_error": "They weren't checked against measurements. In four cells of various glasses, VASP's wavenumbers agreed within about 5 cm⁻¹ (root mean square). So small a cell describes the lowest band poorly, and overstates a localised mode's participation ratio.", "columns": ["per cent of the modes", "their mean diffusivity in mm²/s", "per cent of the conductivity at 300 K", "their mean participation ratio at Γ", "per cent of the infrared intensity at Γ, by the Born charges of cells 2, 3, 4, 5 and 6"], "by_wavenumber_per_cm": {"0 to 200": [9.0, 1.074, 31.7, 0.37, 0.6], "200 to 400": [24.7, 0.624, 44.0, 0.43, 3.8], "400 to 600": [19.9, 0.38, 16.7, 0.37, 10.5], "600 to 800": [15.1, 0.18, 4.1, 0.23, 22.0], "800 to 1000": [19.7, 0.171, 2.9, 0.2, 49.9], "1000 to 1200": [6.9, 0.132, 0.5, 0.11, 7.8], "1200 to 1400": [0.2, 0.001, 0.0, 0.01, 0.1], "1600 to 1800": [0.1, 0.009, 0.0, 0.01, 0.3], "1800 to 2000": [0.2, 0.001, 0.0, 0.01, 0.4], "2000 to 2200": [1.4, 0.003, 0.0, 0.01, 2.0], "2200 to 2400": [2.3, 0.001, 0.0, 0.01, 1.8], "2400 to 2600": [0.3, 0.001, 0.0, 0.01, 0.1], "2800 to 3000": [0.1, 0.003, 0.0, 0.01, 0.3], "3200 to 3400": [0.2, 0.0, 0.0, 0.01, 0.3], "3400 to 3600": [0.2, 0.0, 0.0, 0.01, 0.2]}}, "dielectric_response": {"method": "Perturbation theory in r²SCAN+rVV10 by our DFT code, on a shifted 2×2×2 mesh, with the ions' part from the harmonic modes at Γ. One soft mode can dominate that part in a cell, so these are medians over cells 2, 3, 4, 5 and 6.", "known_error": "These weren't checked against measurements, and defect levels in a quenched cell's gap can inflate them. In 16 cells the electronic constant was a median 7% above that of a method in VASP, and the static one 11%.", "electronic_dielectric_constant": 6.27, "static_dielectric_constant": 10.2, "mean_born_charges_e": {"H": -0.46, "N": -2.78, "Si": 2.54}}, "run_times": ["r²SCAN+rVV10 relaxation, perturbation theory and Allen–Feldman sums in our DFT code (111 atoms): 538 s on 16 vCPUs (AMD EPYC).", "r²SCAN+rVV10 relaxation, perturbation theory with a field and Allen–Feldman sums in our DFT code, 5 runs (108 to 111 atoms): 668 to 856 s each on 16 vCPUs (AMD EPYC)."]}